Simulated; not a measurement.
{"formula": "Os2OCl8", "space_group": "C2/m", "property": "orbital make-up of the electronic states", "method": {"name": "r²SCAN+rVV10, with Löwdin's projections of the states", "program": "our DFT code", "known_error": "In our tests on 61 crystals, our DFT code and VASP agreed within 0.05 eV on a centre and 1 point on a share nine times in ten, but another choice of orbitals often changes a share by 10 to 60% of itself, and typically moves a centre by 0.1 eV, or by 0.3 for an early metal's d and 0.7 for a metal's p."}, "notes": ["Our DFT code projects the states on free atoms' orbitals, made orthogonal by Löwdin's method, and our own script averages over energy, so counts and shares are approximate.", "A shell's centre is the mean energy of the middle 80% of its filled states, over all its element's atoms, and its marks are the means around their 10% and 90% points. Its count includes its share of the bonds, so a formally empty shell has one too.", "What a shell has below the lowest energy that is counted, as in the 2s bands of N, O and F, is left out, so its count can be short.", "Energies are from the valence-band top, and states are counted down to −12 eV. A shell may have gaps between its marks, so its centre is a mean and needn't be a level. Weight in a distant band can pull a mark far out, and the centre too.", "The shares of the highest filled and the lowest empty state are means over any states that are degenerate with them. Those within 0.3 eV can differ, since a flatter band nearby can outweigh that state.", "The rest of the states lies in shells that aren't named, such as most elements' outer s, or in no orbital, as between the atoms. Most metals' empty p shells aren't projected on, so their neighbours' counts and shares take in part of that weight.", "These states are calculated without spin–orbit coupling, which would split Os 5d.", "The remaining notes are on the crystal's structure and ground state.", "Without a U, the gap in r²SCAN+rVV10 of a compound with moments on an open d shell can be several times too narrow.", "The magnetic orders were compared without spin–orbit coupling, which is strong on Os, and can change which is lowest.", "r²SCAN+rVV10 can choose the wrong magnetic order, or give one to a crystal that really has none."], "caution": "The crystal's structure or ground state is in some doubt; see the notes after the results.", "structure": {"cell": {"a": 10.631, "b": 7.848, "c": 6.565, "beta": 96.78}, "sites": [["Os", "4i", 0.0748, 0, 0.2636], ["O", "2a", 0, 0, 0], ["Cl", "4i", 0.1382, 0, 0.6261], ["Cl", "4i", 0.2775, 0, 0.2006], ["Cl", "8j", 0.0721, 0.2906, 0.2797]], "relaxed_in": "r²SCAN+rVV10", "starting_structure": "a calculated one from the Alexandria database"}, "values": {"filled_shells": {"Os 5d": {"electrons_per_atom": 5.7, "centre_eV": -4.09, "lower_mark_eV": -6.8, "upper_mark_eV": -0.5}, "O 2p": {"electrons_per_atom": 4.6, "centre_eV": -5.85, "lower_mark_eV": -8.7, "upper_mark_eV": -1.8}, "Cl 3p": {"electrons_per_atom": 5.2, "centre_eV": -2.67, "lower_mark_eV": -5.3, "upper_mark_eV": -0.8}}, "shares_within_0.3_eV_of_the_valence_band_top_percent": {"Cl 3p": 63, "Os 5d": 31, "O 2p": 5, "the rest": 1}, "shares_within_0.3_eV_of_the_conduction_band_bottom_percent": {"Os 5d": 57, "Cl 3p": 35, "O 2p": 6, "the rest": 2}, "shares_of_the_highest_filled_state_percent": {"Cl 3p": 65, "Os 5d": 29, "O 2p": 5}, "shares_of_the_lowest_empty_state_percent": {"Os 5d": 59, "Cl 3p": 38, "O 2p": 1, "the rest": 2}}, "ground_state": {"method": "r²SCAN+rVV10", "program": "our DFT code", "energy_above_hull_meV_per_atom": 25, "magnetic_order": "antiferromagnetic"}, "notes_on_the_results": {"notes": ["The remaining notes are on the crystal's structure and ground state.", "Another structure of this formula, one from Alexandria in space group P-1, lies 12 meV per atom below the crystal."]}, "run_times": {"this_property": ["Our DFT code, r²SCAN+rVV10 single point with density of states (22 atoms, 5×5×5 k-mesh, 9×9×9 k-mesh for the density of states, spin-polarised): 4.7 min on 16 vCPUs (Intel Xeon)."]}}